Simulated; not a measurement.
{"material": "amorphous SiO₂/largely crystalline HfO₂ with an oxide layer of 50% Ba and 50% Yb", "family": "dipole layers between amorphous silica and largely crystalline hafnia", "design": {"dopant": "Ba", "codopant": "Yb", "share": 50}, "added_cations_1e14_per_cm2": {"Ba": 3.63, "Yb": 3.63}, "method": "Learned potentials made this structure. NEP89 quenched the two films, and PET-MAD relaxed them, and then, with every mass set to 25 u, melted the middle of the stack at 5000 K, held it at 3200 K for 4.5 ps, cooled it to 1400 K in 9 ps and then to 100 K, and relaxed it. r²SCAN in VASP at 420 eV (PAW, Γ point, dipole correction) then relaxed it for up to 12 steps, towards 0.12 eV/Å. Atoms tagged 0 stayed where the potentials put them, and those tagged 2 moved as one body. A threshold shift is the vacuum step of a blank, which is the same stack with a layer of HfO₂, less this stack's. The learned potential is poor for open 4f shells, so it melted Lu in place of Yb, and only the DFT relaxation tells the two apart. There Yb is trivalent, with its 4f electrons held in the core, so their levels are left out of the gap. Our DFT code has no PAW file of Eu, Gd or Yb with 4f in the core, so VASP calculated these cells. The undoped ones are our DFT code's.", "check_against_measurements": "This method missed its check: for six elements, differences between mean shifts were 0.32 V off, where 0.25 was allowed and predicting no change gives 0.44. That supports a large change's direction, and not its size. The other quantities are unchecked. No measured shift was compared for Ba. No measured shift was compared for Yb.", "limits": "There is no silicon channel, gate metal or fixed charge, and the layer was put at the interface by hand. The potentials have no explicit long-range electrostatics. PET-MAD's energies favour large dipoles more than r²SCAN's do, so it probably exaggerates differences between layers. The slab's free faces can set its gap. The melt's height is fixed by an assumed volume for each oxide, which the added thickness mostly repeats.", "note": "This is one small glass. Its step scatters from glass to glass by 0.6 to 1.2 V, depending on the layer, so only the mean of many is a prediction. A state's shares are of its weight inside VASP's PAW spheres, and another division would give other shares.", "zero_of_the_shifts": "The blank only adds HfO₂ to HfO₂, which should shift nothing, yet its vacuum step lies 0.26 ± 0.05 V from that of the stack with no layer, for an unknown cause. So the zero of these shifts is unsure by about that much, and those from the blank were mostly more negative than the measured ones.", "threshold_shift_of_all_cells_V": {"mean": -0.922, "standard_error": 0.08, "cells": 127, "mean_from_the_stack_with_no_layer": -0.654}, "r2SCAN": {"vacuum_step_hafnia_less_silica_eV": -0.408, "slab_gap_eV": 4.091, "highest_filled_state_shares": {"O": 0.9, "Si": 0.0, "Hf": 0.06, "Yb": 0.01, "Ba": 0.03}, "lowest_empty_state_shares": {"O": 0.48, "Si": 0.34, "Hf": 0.03, "Yb": 0.13, "Ba": 0.02}, "threshold_shift_V": -1.151, "largest_force_left_eV_per_angstrom": 0.179, "dopants": {"Ba": {"effective_coordination_number": 4.69, "oxygen_bond_angstrom": 2.646, "share_of_its_oxygens_on_Si": 0.56, "share_of_its_oxygens_on_Hf": 0.39}, "Yb": {"effective_coordination_number": 4.77, "oxygen_bond_angstrom": 2.175, "share_of_its_oxygens_on_Si": 0.33, "share_of_its_oxygens_on_Hf": 0.61}}, "Si_O_Si_bridges": 44, "oxygens_on_one_Si": 8, "O_O_bonds": 0}, "structure_from_the_learned_potentials": {"cell_angstrom": [10.5, 10.5, 29.0], "elements": "O O Si O O O O Si Si O O Si O O O Si O O Si Si Si O O Si O O O Si O O Si Si O O O O O Si Si O O O Si Si O O Si O O Si O O O O O O O O O Si O Si Si O O O O Si Si O O Si O Hf O Hf O Hf Hf O O Hf Hf O O O O Hf O O O O O O O Hf O Hf O Hf O Hf O O Hf O O Hf O O O Hf O Hf O O O O O Hf O O O Hf O O O O Hf Hf O Hf Hf Hf O O O Hf O O O O O Hf Yb O O Ba O Yb Ba O O O Yb O O Yb Ba Ba O O", "tags": "011101000101001110010010000011001100010010101110111010100001101011110111112211121121222211222112111112122111222222221111121112121221121222211222111111111111111111", "positions_angstrom": [[2.293, 9.936, 7.012], [7.846, 0.838, 9.958], [4.241, 7.733, 11.353], [2.352, 5.028, 10.987], [10.026, 10.475, 7.217], [2.182, 5.42, 13.694], [7.614, 9.796, 5.909], [3.198, 8.731, 6.418], [0.568, 2.601, 8.485], [3.903, 1.112, 12.195], [9.346, 1.275, 5.12], [5.148, 0.057, 11.96], [1.461, 1.271, 8.493], [9.196, 4.045, 5.252], [6.612, 5.288, 10.343], [6.53, 6.67, 9.501], [6.425, 0.398, 12.796], [6.15, 9.936, 8.064], [1.002, 10.329, 7.912], [7.623, 4.832, 11.494], [3.392, 6.002, 7.294], [3.493, 7.612, 7.571], [6.976, 5.142, 12.949], [0.441, 7.893, 5.618], [5.853, 1.203, 6.102], [0.282, 7.858, 7.259], [1.754, 5.787, 7.361], [6.083, 5.442, 6.56], [8.022, 7.416, 9.735], [5.344, 0.142, 10.347], [0.398, 6.431, 8.07], [9.341, 2.633, 6.041], [8.96, 5.78, 11.48], [4.022, 3.193, 10.484], [2.081, 8.043, 5.346], [0.166, 2.857, 6.943], [4.703, 9.292, 5.936], [3.003, 4.203, 9.677], [6.062, 10.117, 6.448], [10.09, 9.16, 5.036], [2.542, 3.067, 12.688], [6.029, 2.026, 8.563], [5.909, 6.323, 13.545], [9.2, 10.286, 5.812], [1.015, 9.387, 9.295], [1.625, 3.672, 9.036], [1.285, 8.84, 10.807], [9.614, 5.577, 7.474], [9.581, 1.298, 11.953], [4.042, 2.724, 12.065], [9.821, 2.52, 9.522], [6.267, 6.156, 8.003], [4.696, 6.559, 12.406], [4.55, 5.86, 6.093], [4.504, 9.083, 12.204], [10.116, 6.56, 5.106], [7.469, 5.895, 5.786], [5.995, 3.833, 6.564], [8.076, 2.392, 7.021], [6.389, 0.589, 9.241], [2.643, 7.841, 10.884], [9.087, 5.544, 5.897], [8.825, 1.95, 10.685], [3.85, 4.76, 8.264], [1.471, 9.915, 11.961], [6.751, 7.611, 13.934], [5.276, 7.544, 10.075], [1.68, 4.514, 12.443], [6.465, 2.39, 7.046], [7.981, 3.258, 11.318], [0.175, 6.45, 9.621], [9.419, 6.984, 10.516], [6.29, 7.003, 19.579], [8.263, 0.527, 19.868], [4.642, 0.528, 21.954], [8.134, 1.79, 23.533], [3.426, 8.123, 16.6], [1.134, 0.769, 19.812], [2.861, 3.369, 18.495], [6.38, 2.941, 23.962], [2.826, 1.92, 20.02], [9.923, 8.525, 18.175], [9.88, 4.376, 22.431], [10.38, 8.95, 16.208], [4.642, 5.778, 21.949], [9.887, 0.5, 23.907], [1.131, 0.534, 21.95], [4.636, 7.038, 23.53], [1.145, 4.607, 18.296], [1.172, 10.011, 18.214], [9.89, 8.191, 23.96], [8.138, 8.506, 22.147], [4.639, 8.505, 22.142], [6.372, 10.258, 20.237], [6.321, 4.446, 20.267], [4.635, 1.79, 23.533], [4.814, 2.21, 18.582], [4.69, 5.915, 19.885], [1.116, 7.365, 18.162], [6.37, 3.637, 18.319], [3.102, 7.152, 19.691], [1.132, 1.791, 23.532], [9.88, 1.899, 19.929], [1.131, 3.258, 22.14], [1.134, 7.041, 23.527], [2.856, 9.851, 20.302], [4.624, 4.808, 18.181], [1.125, 6.042, 19.77], [6.391, 0.5, 23.905], [4.634, 3.252, 22.138], [2.884, 5.748, 23.892], [9.887, 9.628, 22.434], [8.13, 5.784, 21.95], [2.883, 4.371, 22.428], [8.132, 3.257, 22.142], [1.126, 5.781, 21.947], [8.176, 4.627, 18.248], [2.878, 4.614, 20.256], [8.748, 10.337, 17.965], [7.74, 1.132, 16.698], [1.372, 0.731, 14.65], [2.884, 8.188, 23.958], [1.194, 2.087, 18.121], [4.48, 0.613, 19.852], [9.91, 4.664, 20.251], [6.385, 5.748, 23.906], [8.345, 7.366, 17.972], [6.384, 8.19, 23.964], [2.74, 8.644, 18.336], [6.39, 9.624, 22.436], [8.142, 0.533, 21.952], [9.974, 3.384, 18.536], [8.176, 6.153, 19.654], [6.383, 4.375, 22.433], [6.381, 2.703, 16.427], [9.882, 2.942, 23.96], [2.884, 0.499, 23.9], [8.136, 7.038, 23.534], [2.883, 2.94, 23.958], [4.113, 10.252, 18.081], [9.917, 9.826, 20.254], [1.137, 8.508, 22.136], [9.881, 5.75, 23.902], [2.888, 9.624, 22.433], [3.757, 4.269, 14.701], [8.859, 0.772, 15.108], [6.229, 10.465, 16.224], [8.663, 3.176, 14.108], [10.269, 8.151, 11.291], [0.249, 0.631, 16.374], [8.357, 9.503, 13.345], [7.488, 1.991, 18.743], [4.973, 3.372, 13.169], [9.907, 7.171, 19.967], [1.138, 1.316, 12.715], [3.33, 3.04, 16.418], [0.238, 3.843, 12.604], [4.619, 1.272, 16.608], [1.855, 8.174, 14.683], [6.088, 7.857, 16.628], [5.202, 5.732, 14.881], [9.424, 2.552, 16.785]]}, "structure_after_r2SCAN": {"cell_angstrom": [10.5, 10.5, 29.0], "elements": "O O Si O O O O Si Si O O Si O O O Si O O Si Si Si O O Si O O O Si O O Si Si O O O O O Si Si O O O Si Si O O Si O O Si O O O O O O O O O Si O Si Si O O O O Si Si O O Si O Hf O Hf O Hf Hf O O Hf Hf O O O O Hf O O O O O O O Hf O Hf O Hf O Hf O O Hf O O Hf O O O Hf O Hf O O O O O Hf O O O Hf O O O O Hf Hf O Hf Hf Hf O O O Hf O O O O O Hf Yb O O Ba O Yb Ba O O O Yb O O Yb Ba Ba O O", "tags": "011101000101001110010010000011001100010010101110111010100001101011110111112211121121222211222112111112122111222222221111121112121221121222211222111111111111111111", "positions_angstrom": [[2.293, 9.936, 7.012], [7.804, 0.808, 9.956], [4.201, 7.751, 11.285], [2.466, 5.122, 10.869], [10.026, 10.475, 7.217], [2.095, 5.579, 13.52], [7.614, 9.796, 5.909], [3.198, 8.731, 6.418], [0.568, 2.601, 8.485], [3.807, 1.154, 12.18], [9.346, 1.275, 5.12], [5.05, 0.073, 11.908], [1.461, 1.271, 8.493], [9.196, 4.045, 5.252], [6.552, 5.309, 10.292], [6.512, 6.711, 9.484], [6.341, 0.438, 12.693], [6.15, 9.936, 8.064], [1.002, 10.329, 7.912], [7.568, 4.815, 11.41], [3.392, 6.002, 7.294], [3.493, 7.612, 7.571], [6.953, 5.162, 12.865], [0.441, 7.893, 5.618], [5.853, 1.203, 6.102], [0.282, 7.858, 7.259], [1.754, 5.787, 7.361], [6.083, 5.442, 6.56], [8.013, 7.431, 9.714], [5.222, 0.176, 10.29], [0.398, 6.431, 8.07], [9.341, 2.633, 6.041], [8.925, 5.743, 11.411], [4.027, 3.157, 10.429], [2.081, 8.043, 5.346], [0.166, 2.857, 6.943], [4.703, 9.292, 5.936], [3.038, 4.192, 9.63], [6.062, 10.117, 6.448], [10.09, 9.16, 5.036], [2.593, 3.214, 12.636], [6.029, 2.026, 8.563], [5.947, 6.411, 13.385], [9.2, 10.286, 5.812], [0.977, 9.377, 9.264], [1.629, 3.654, 9.056], [1.262, 8.842, 10.769], [9.614, 5.577, 7.474], [9.654, 1.318, 11.801], [4.066, 2.764, 12.028], [9.757, 2.53, 9.423], [6.267, 6.156, 8.003], [4.676, 6.551, 12.29], [4.55, 5.86, 6.093], [4.402, 9.103, 12.151], [10.116, 6.56, 5.106], [7.469, 5.895, 5.786], [5.995, 3.833, 6.564], [8.076, 2.392, 7.021], [6.344, 0.585, 9.245], [2.607, 7.848, 10.812], [9.087, 5.544, 5.897], [8.796, 1.956, 10.613], [3.85, 4.76, 8.264], [1.441, 9.938, 11.897], [6.804, 7.723, 13.582], [5.264, 7.61, 10.02], [1.719, 4.618, 12.275], [6.465, 2.39, 7.046], [7.94, 3.252, 11.224], [0.165, 6.445, 9.614], [9.4, 6.976, 10.499], [5.958, 7.223, 19.002], [7.94, 0.763, 19.303], [4.316, 0.773, 21.374], [7.808, 2.034, 22.953], [3.171, 8.261, 16.17], [0.809, 0.985, 19.283], [2.537, 3.563, 18.006], [6.054, 3.186, 23.382], [2.51, 2.116, 19.487], [9.604, 8.756, 17.661], [9.554, 4.62, 21.85], [10.008, 9.182, 15.684], [4.315, 6.022, 21.368], [9.561, 0.744, 23.327], [0.804, 0.778, 21.369], [4.31, 7.282, 22.95], [0.822, 4.824, 17.781], [0.857, 10.216, 17.694], [9.563, 8.435, 23.38], [7.811, 8.75, 21.566], [4.313, 8.749, 21.561], [6.051, 10.488, 19.658], [5.972, 4.689, 19.711], [4.309, 2.035, 22.953], [4.519, 2.421, 18.078], [4.367, 6.125, 19.318], [0.803, 7.605, 17.611], [6.04, 3.867, 17.778], [2.769, 7.354, 19.168], [0.805, 2.035, 22.951], [9.554, 2.109, 19.429], [0.805, 3.502, 21.56], [0.807, 7.286, 22.946], [2.537, 10.066, 19.742], [4.283, 5.007, 17.624], [0.812, 6.279, 19.214], [6.064, 0.744, 23.324], [4.308, 3.496, 21.558], [2.557, 5.993, 23.312], [9.561, 9.872, 21.853], [7.804, 6.028, 21.369], [2.556, 4.616, 21.847], [7.805, 3.501, 21.562], [0.799, 6.026, 21.366], [7.853, 4.854, 17.749], [2.569, 4.837, 19.705], [8.431, 10.582, 17.414], [7.426, 1.423, 16.172], [1.337, 0.912, 14.446], [2.558, 8.432, 23.378], [0.847, 2.309, 17.649], [4.164, 0.831, 19.295], [9.582, 4.913, 19.718], [6.058, 5.993, 23.326], [8.053, 7.583, 17.446], [6.058, 8.434, 23.383], [2.425, 8.852, 17.849], [6.064, 9.868, 21.855], [7.816, 0.777, 21.371], [9.654, 3.62, 18.088], [7.855, 6.387, 19.111], [6.056, 4.619, 21.852], [6.024, 2.958, 15.927], [9.556, 3.186, 23.38], [2.558, 0.743, 23.32], [7.81, 7.282, 22.954], [2.557, 3.184, 23.378], [3.764, 10.478, 17.532], [9.586, 10.048, 19.685], [0.81, 8.752, 21.556], [9.554, 5.994, 23.322], [2.561, 9.868, 21.853], [3.765, 4.504, 14.528], [8.662, 1.092, 14.678], [5.95, 10.729, 15.755], [8.912, 3.605, 13.975], [10.265, 8.133, 11.276], [-0.042, 0.854, 15.976], [8.404, 9.648, 13.138], [7.186, 2.244, 18.206], [5.003, 3.43, 13.105], [9.601, 7.394, 19.412], [1.207, 1.424, 12.508], [2.993, 3.225, 16.0], [0.308, 3.884, 12.271], [4.28, 1.458, 16.067], [1.547, 8.264, 14.338], [5.837, 8.191, 16.244], [5.256, 5.933, 14.765], [9.134, 2.829, 16.339]]}, "run_times": ["melt and quench of 2 cells with the learned potential PET-MAD, 64 runs (162 atoms): 2,030 to 5,521 s each on 4 vCPUs (AMD EPYC, Intel Xeon).", "r²SCAN relaxation in VASP, 128 runs (162 atoms): 865 to 6,816 s each on 16 vCPUs (AMD EPYC, Intel Xeon).", "HSE06 single point in VASP, 4 runs (162 atoms): 1,138 to 2,024 s each on 16 vCPUs (AMD EPYC, Intel Xeon)."]}